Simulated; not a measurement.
{"formula": "Hf3Ge2", "space_group": "P4/mbm", "property": "relaxed structure and ground state", "method": {"name": "r²SCAN", "program": "ABINIT 10.8.3", "in_general": "The crystal is relaxed with density functional theory in ABINIT, a plane-wave PAW code, using r²SCAN, a meta-GGA functional, with spin. DFT starts from a learned potential's guess (PET-MAD or PET-OMat) where that lies near the starting structure, and from the starting structure too where the guess goes far. A few collinear magnetic orders are tried wherever a moment survives, and the relaxation keeps the starting symmetry unless such an order lowers it. All this is at 0 K, for perfectly ordered crystals, without zero-point energy, spin–orbit coupling, a Hubbard U or long-range dispersion forces. ABINIT's PAW files are the JTH set, which was made with PBE."}, "values": {"volume_Å3_per_atom": 18.78, "density_g_per_cm3": 12.04, "formation_energy_eV_per_atom": -0.763, "band_gap_eV": 0.0, "magnetic_order": "none"}, "structure": {"cell": {"a": 7.118, "c": 3.706}, "sites": [["Hf", "2a", 0, 0, 0], ["Hf", "4h", 0.1693, 0.6693, 0.5], ["Ge", "4g", 0.3685, 0.8685, 0]], "relaxed_in": "r²SCAN", "starting_structure": "a calculated one from the Materials Project", "before_relaxation": {"space_group": "P4/mbm", "cell": {"a": 7.1, "c": 3.701}, "sites": [["Hf", "2a", 0, 0, 0], ["Hf", "4h", 0.17, 0.67, 0.5], ["Ge", "4g", 0.3695, 0.8695, 0]]}}, "notes_on_the_results": {"notes": ["Relaxed Hf₃Ge₂: space group P4/mbm, 10 atoms in the primitive cell, 18.78 Å³ per atom, 12.04 g/cm³", "Neighbours: Hf1 has 4 Ge at 2.79 Å and 10 Hf (8 at 3.23 and 2 at 3.71 Å). Hf2 has 6 Ge (2 at 2.73 and 4 at 2.84 Å) and 5 Hf (4 at 3.23 and 1 at 3.41 Å). Ge has 1 Ge at 2.65 Å and 8 Hf (2 at 2.73, 2 at 2.79 and 4 at 2.84 Å).", "Formation energy: −0.763 eV per atom, from hcp Hf (space group P6_3/mmc) and Ge (space group Fd-3m).", "Magnetism: no moments. No lower state came from starting with parallel spins. The first, coarse run had moments, which died in the relaxation.", "Band gap (r²SCAN): none, so it is a metal. The density of states at the Fermi level, averaged over about 0.1 eV, is 0.60 per eV per atom."]}, "run_times": {"this_calculation": ["ABINIT, r²SCAN single point, 4 runs (10 atoms): from 2.2 min (24 k-points, spin-polarised, light settings) to 6.9 min (160 k-points, spin-polarised, light settings) on 16 vCPUs, summing to 17 min.", "The learned potential PET-OMat, finite-difference Hessian to precondition DFT's relaxation, 2 runs (10 atoms): 8 to 9 s each on 4 vCPUs (AMD EPYC).", "ABINIT, r²SCAN relaxation, 2 runs (10 atoms, 108 k-points, spin-polarised, 2 steps): 9.6 to 9.8 min each on 16 vCPUs (AMD EPYC).", "ABINIT, r²SCAN single point with band energies (10 atoms, 224 k-points, bands at 74 k-points): 9.8 min on 16 vCPUs (AMD EPYC).", "Together these used 12 vCPU-hours."]}}